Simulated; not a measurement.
{"step": "Ge–Ge + H₂ → Ge–H + H–Ge", "site": "a vacancy of O", "place": "5.1 Å into the amorphous GeO₂ from interface 2, Ge(001) under GeO₂", "stack": "GeO₂ on Ge(001)", "series": ["the reactions of one O vacancy (at O186, a vacancy of O) in a stack of GeO₂ on Ge(001), by the reagent", "the step Ge–Ge + H₂ → Ge–H + H–Ge, at the O vacancy of amorphous GeO₂ in a stack of GeO₂ on Ge(001), by its depth at interface 1, Ge(001) under GeO₂"], "model": "The clean cell has 193 atoms and is 11.4 × 11.4 Å in the plane. It repeats 18 Å of Ge and 11 Å of amorphous GeO₂, with no vacuum. In the plane the Ge has r²SCAN's lattice constant (a = 5.677 Å). The film is one small, fully bonded network of about 3.6 g/cm³, which stands in for the glass. The channel's atoms with one, two and three bonds to O number 4, 4 and 0 at interface 1, and 1, 4 and 3 at interface 2. The cell is one of 48 networks that were annealed by switching bonds under a model of springs, with six H atoms on chosen sorts of site. The learned potential PET-MAD relaxed the lowest, and r²SCAN chose among eight for a low energy, a clean gap, a small field in the channel and a usual density. The cell was aged until 47 anneals and pushes with PET-MAD proposed nothing that r²SCAN put 0.01 eV lower. r²SCAN then relaxed its atoms and its period. A real interface has many local structures, and this is only one.", "method": "Plane-wave PAW DFT in our DFT code, with waves that fade out about a cutoff of 510 eV and end at 561, the one k-point (¼, ¼, ¼) and 0.01 eV of Gaussian smearing. A model of springs sketched routes for this step, with its possible partners and the sides from which they meet. PET-MAD and another learned potential followed those, and proposed 2 routes. The meta-GGA r²SCAN took a single point at each one's top, and relaxed the ends of each, with all atoms free in a fixed lattice. It ran a climbing-image nudged elastic band of five inner images on 1 of them. The screened hybrid HSE06 then relaxed that route's ends and band again. The values in the double range-separated hybrid HISS are single points on HSE06's structures. The values in r²SCAN+rVV10 and the GGA RPBE are single points on r²SCAN's structures. The periodic images of each stage's fitted dipole are removed by this study's own model of layered dielectrics. Every functional's start, top and end were solved with a search for lower electronic states. This is one step at one site of one model, and another mechanism can be lower. The energies have no vibrations, tunnelling or temperature.", "known_errors": "Against 10 measured activation energies of H₂'s reaction with dangling bonds and of the H's loss, with zero-point terms, HSE06 was 0.35 eV off on average (16% of their size). That missed our marks, but beat predicting no change between like cases. The others' mean misses were: HISS 0.36 eV (17%), r²SCAN 0.39 eV (18%). At the Si and Ge of a channel, its barriers counted from H₂ in the gas were on average 0.33 eV too low (21%), and its energies to free an H atom 0.48 eV too high (18%). Some of the measured barriers count from H₂ dissolved in the oxide, which could move that first error by 0.1 eV (6%) either way. Those are all in Si, SiGe, SiC or SiO₂, and no other material's, passivant's or step's energy was checked. In 162 cases drawn at random, a wider search from another seed found a top over 0.1 eV lower in r²SCAN for 11, by up to 1.05 eV (65% of its barrier). In 124 cases, VASP's r²SCAN barrier on the same structures differed by 0.01 eV on average (0.9%). A site alone was relaxed once from the clean stack's structure, with no search for lower forms. ", "notes": ["In HSE06 and r²SCAN an atom over 5 Å away moves by over 0.4 Å between the ends, so the energies may include a change in the stack itself."], "conventions": "The reaction energy is the end's less the start's. Each is this route's own local minimum, with the reactants or the products side by side, and their lowest form can lie well under it. Atoms keep their numbers in the clean stack, but for added ones and the site's own H, which follow those, and z runs across the layers. Each near atom is given in one periodic image, so a bond may cross the cell's edge. An IAO charge is an atom's charge in our DFT code's intrinsic atomic orbitals.", "bonds_in_HSE06": {"broken": ["Ge124–Ge125", "H194–H195"], "formed": ["Ge124–H194", "Ge125–H195"]}, "barrier_eV": {"HSE06": 1.55, "HISS": 1.64, "r²SCAN": 1.54, "r²SCAN+rVV10": 1.54, "RPBE": 1.48}, "reverse_barrier_eV": {"HSE06": 2.57, "HISS": 2.92, "r²SCAN": 2.44, "r²SCAN+rVV10": 2.41, "RPBE": 2.1}, "reaction_energy_eV": {"HSE06": -1.02, "HISS": -1.28, "r²SCAN": -0.9, "r²SCAN+rVV10": -0.86, "RPBE": -0.62}, "eV over the neutral site alone and H₂ in the gas": {"start": {"HSE06": 0.07, "HISS": 0.04, "r²SCAN": 0.0, "r²SCAN+rVV10": -0.1, "RPBE": 0.27}, "top": {"HSE06": 1.62, "HISS": 1.68, "r²SCAN": 1.54, "r²SCAN+rVV10": 1.44, "RPBE": 1.75}, "end": {"HSE06": -0.95, "HISS": -1.24, "r²SCAN": -0.9, "r²SCAN+rVV10": -0.96, "RPBE": -0.35}}, "agreement_of_the_functionals": {"spread_of_the_barrier": "0.16 eV, or 10% of HSE06's barrier", "all_give_the_reaction_energy_one_sign": true}, "paths": {"HSE06": {"distance_along_it_angstrom": [0.0, 1.2, 2.52, 3.57, 4.88, 6.02, 7.22], "uncorrected_energy_eV": [0.0, 0.06, 0.29, 0.75, 1.55, -0.5, -1.02], "lengths_angstrom": {"Ge124–Ge125": [2.52, 2.52, 2.53, 2.59, 3.09, 3.28, 3.55], "Ge124–H194": [3.36, 3.42, 3.06, 2.86, 2.47, 1.57, 1.51], "Ge125–H195": [3.65, 2.98, 2.64, 2.42, 1.95, 1.51, 1.49], "H194–H195": [0.75, 0.74, 0.74, 0.75, 0.81, 1.58, 2.14]}}, "r²SCAN": {"distance_along_it_angstrom": [0.0, 0.98, 2.01, 3.34, 4.77, 6.15, 8.17], "uncorrected_energy_eV": [0.0, 0.03, 0.03, 0.16, 0.7, 1.54, -0.9], "lengths_angstrom": {"Ge124–Ge125": [2.53, 2.53, 2.53, 2.54, 2.61, 3.13, 3.56], "Ge124–H194": [3.37, 3.28, 3.41, 3.23, 2.89, 2.48, 1.51], "Ge125–H195": [3.66, 3.2, 3.26, 2.75, 2.46, 1.98, 1.49], "H194–H195": [0.74, 0.74, 0.74, 0.74, 0.75, 0.8, 2.15]}}}, "hydrogen's_vibrations_in_r²SCAN": {"moving_atoms_with_all_others_held": ["H194", "H195"], "harmonic_modes_per_cm": {"start": [220, 263, 277, 375, 403, 4375], "top": ["400i", 364, 726, 765, 1179, 3368], "end": [636, 672, 721, 776, 2212, 2336], "H₂ in the gas": [4437]}, "zero_point_energy_to_add_eV": {"barrier": {"H": 0.03, "D": 0.021}, "top_over_H₂_in_the_gas": {"H": 0.12, "D": 0.09}, "reverse_barrier": {"H": -0.059, "D": -0.042}, "reaction_energy": {"H": 0.089, "D": 0.063}}}, "rates": {"about": "Estimates as (kT/h) exp(−barrier/kT), with any zero-point term above, and with no entropy or tunnelling. They are for atoms that already lie as at that end, so the supply of a reactant isn't in them. A barrier under 0.15 eV has none, nor has a path with no top between its ends, or an end that is held or that lies over a dip. The isotope ratio is from the harmonic partition functions of the modes above. An error of 0.1 eV is a factor of 18 at 125 °C, and of 6 at 400 °C.", "forward at 125 °C": {"log10_per_second": {"HSE06": -7.1, "HISS": -8.2, "r²SCAN": -7.0, "r²SCAN+rVV10": -7.0, "RPBE": -6.2}, "spread_in_decades": 2.0, "rate_over_that_with_D_for_every_moving_H": 1.5}, "forward at 400 °C": {"log10_per_second": {"HSE06": 1.3, "HISS": 0.6, "r²SCAN": 1.4, "r²SCAN+rVV10": 1.4, "RPBE": 1.8}, "spread_in_decades": 1.2, "rate_over_that_with_D_for_every_moving_H": 1.6}, "reverse at 125 °C": {"log10_per_second": {"HSE06": -18.9, "HISS": -23.3, "r²SCAN": -17.2, "r²SCAN+rVV10": -16.8, "RPBE": -12.9}, "spread_in_decades": 10.4, "rate_over_that_with_D_for_every_moving_H": 1.6}, "reverse at 400 °C": {"log10_per_second": {"HSE06": -5.7, "HISS": -8.3, "r²SCAN": -4.7, "r²SCAN+rVV10": -4.5, "RPBE": -2.1}, "spread_in_decades": 6.2, "rate_over_that_with_D_for_every_moving_H": 1.4}}, "electrons_in_HSE06": {"gap of Ge, eV": 0.67, "start": {"iao_charges": {"H194": 0.02, "H195": -0.01, "Ge124": 1.26, "Ge125": 1.24}, "localised orbitals over the valence edge of Ge": [{"eV": -2.54, "spin": "both", "filling": 1.0, "largest_shares": {"Ge125": 0.11, "Ge124": 0.11, "O136": 0.07, "O175": 0.07}}]}, "top": {"iao_charges": {"H194": 0.05, "H195": 0.09, "Ge124": 0.85, "Ge125": 1.55}, "localised orbitals over the valence edge of Ge": [{"eV": -0.78, "spin": "both", "filling": 1.0, "largest_shares": {"Ge124": 0.35, "O175": 0.12, "H194": 0.1, "O151": 0.1}}]}, "end": {"iao_charges": {"H194": -0.11, "H195": -0.08, "Ge124": 1.41, "Ge125": 1.38}}}, "ends_in_HSE06": {"start": [{"atom": "H194", "bonds_angstrom": {"H195": 0.745}}, {"atom": "H195", "bonds_angstrom": {"H194": 0.745}}, {"atom": "Ge124", "bonds_angstrom": {"O172": 1.756, "O151": 1.763, "O175": 1.768, "Ge125": 2.518}, "bond_angles_degrees": [91.1, 100.5, 101.5, 107.5, 111.6, 140.1]}, {"atom": "Ge125", "bonds_angstrom": {"O132": 1.773, "O193": 1.784, "O136": 1.805, "Ge124": 2.518}, "bond_angles_degrees": [76.0, 95.4, 102.3, 105.2, 114.9, 148.1]}], "end": [{"atom": "H194", "bonds_angstrom": {"Ge124": 1.51}}, {"atom": "H195", "bonds_angstrom": {"Ge125": 1.493}}, {"atom": "Ge124", "bonds_angstrom": {"H194": 1.51, "O175": 1.74, "O151": 1.755, "O172": 1.76}, "bond_angles_degrees": [102.0, 105.9, 107.9, 109.6, 113.6, 116.8]}, {"atom": "Ge125", "bonds_angstrom": {"H195": 1.493, "O132": 1.769, "O193": 1.775, "O136": 1.8}, "bond_angles_degrees": [100.9, 105.3, 106.0, 108.2, 112.3, 124.0]}]}, "near_atoms_in_HSE06_angstrom": {"start": {"H195": [0.07, 2.56, -0.69], "H194": [0.63, 2.43, -0.22], "Ge125": [-1.06, -0.2, 1.42], "O185": [0.94, -0.12, -1.9], "O193": [0.55, -0.98, 1.36], "O167": [-1.43, -1.35, -1.39], "Ge121": [-0.65, -0.35, -2.62], "O132": [-1.06, 0.75, 2.92], "O136": [-2.44, -1.33, 1.67], "Ge124": [-2.48, 1.8, 0.87], "O183": [-1.47, 1.19, -2.69], "Ge110": [2.1, -0.78, 2.26], "Ge122": [2.18, 0.83, -2.66], "O142": [0.9, 2.84, 2.34], "Ge119": [-1.49, -3.1, -1.53], "O146": [2.71, 2.26, -1.81], "O155": [-1.1, -3.96, -0.07], "O191": [1.63, 0.09, 3.71], "Ge113": [0.01, 0.48, 4.24], "O151": [-1.94, 3.24, 1.73], "O175": [-3.84, 1.12, 1.78], "Ge109": [-3.93, -0.55, 2.26], "Ge108": [-0.47, 3.91, 2.34], "O172": [-3.31, 2.54, -0.49], "O152": [3.06, 3.77, 0.97], "O139": [-1.41, 4.62, -1.02], "O173": [-0.68, -0.92, 5.01], "Ge118": [-2.99, 4.0, -1.38], "Ge112": [-0.44, -5.58, -0.17]}, "top, those over 0.1 Å from the start": {"H195": [0.0, 0.0, 0.0], "H194": [-0.62, 0.49, 0.14], "Ge125": [-0.84, -0.55, 1.67], "O193": [0.71, -1.36, 1.68], "O167": [-1.48, -1.36, -1.48], "O132": [-0.84, 0.74, 2.82], "Ge124": [-2.54, 1.9, 0.84], "Ge110": [2.28, -0.88, 2.44], "Ge119": [-1.61, -3.1, -1.62], "O155": [-1.2, -3.91, -0.13], "O191": [1.78, 0.12, 3.8], "Ge113": [0.14, 0.52, 4.26], "O151": [-2.06, 3.31, 1.94], "O175": [-3.87, 1.17, 1.89], "Ge108": [-0.55, 3.98, 2.37], "O172": [-3.69, 2.85, -0.21], "O139": [-1.56, 4.65, -0.98], "O173": [-0.59, -0.92, 4.91], "Ge118": [-3.19, 4.08, -1.29], "Ge112": [-0.56, -5.55, -0.16]}, "end, those over 0.1 Å from the start": {"H195": [-0.68, -0.52, 0.06], "H194": [-1.54, 1.44, 0.1], "Ge125": [-0.73, -0.87, 1.51], "O185": [0.84, -0.16, -1.92], "O193": [0.82, -1.66, 1.88], "O167": [-1.64, -1.37, -1.7], "Ge121": [-0.7, -0.33, -2.76], "O132": [-0.78, 0.56, 2.54], "O136": [-2.34, -1.6, 1.85], "Ge124": [-2.62, 2.08, 0.93], "Ge110": [2.32, -0.96, 2.5], "O142": [0.86, 2.99, 2.37], "Ge119": [-1.69, -3.1, -1.72], "O146": [2.6, 2.24, -1.77], "O155": [-1.25, -3.86, -0.2], "O191": [1.76, 0.12, 3.77], "Ge113": [0.06, 0.46, 4.07], "O151": [-2.03, 3.28, 2.06], "O175": [-3.68, 1.01, 1.8], "Ge109": [-3.76, -0.65, 2.3], "Ge108": [-0.53, 4.06, 2.43], "O172": [-3.75, 2.93, -0.13], "O152": [2.99, 3.86, 1.0], "O139": [-1.64, 4.64, -0.88], "O173": [-0.64, -0.95, 4.83], "Ge118": [-3.25, 4.11, -1.29], "Ge112": [-0.63, -5.5, -0.15]}}, "run_times": ["r²SCAN relaxation in our DFT code (193 atoms): 119 s on 16 vCPUs (AMD EPYC).", "r²SCAN single point with a search for lower states in our DFT code, 5 runs (192 to 194 atoms): 159 to 973 s each on 16 vCPUs (AMD EPYC, Intel Xeon).", "sketches of the reaction's routes from a model of springs: 3 s on 2 vCPUs (Intel Xeon).", "searches for saddles and their ends with a learned potential, and not DFT (194 atoms): 19 s on one shared H100.", "r²SCAN single point in our DFT code, 2 runs (194 atoms): 110 to 128 s each on 16 vCPUs (Intel Xeon, Intel Xeon Platinum 8488C).", "r²SCAN relaxation of a reaction's end in our DFT code, 5 runs (192 to 194 atoms): 118 to 657 s each on 16 vCPUs (AMD EPYC, AMD EPYC 9755, Intel Xeon).", "search of the reaction's routes with the learned potential PET-MAD (194 atoms): 727 s on 16 vCPUs (Intel Xeon).", "r²SCAN elastic band in our DFT code (194 atoms): 1,649 s on 32 vCPUs (AMD EPYC 9755).", "HSE06 relaxation in our DFT code (193 atoms): 317 s on 32 vCPUs (AMD EPYC).", "HSE06 single point with a search for lower states in our DFT code (193 atoms): 48 s on one H200.", "HSE06 relaxation of a reaction's end in our DFT code, 3 runs (192 to 194 atoms): 16 to 19 s each on one H100.", "HSE06 elastic band in our DFT code (194 atoms): 169 s on one H100.", "HSE06 single point with a search for lower states in our DFT code, 4 runs (192 to 194 atoms): 43 to 44 s each on one H100.", "HISS single point with a search for lower states in our DFT code, 4 runs (192 to 194 atoms): 57 to 59 s each on one H100.", "HISS single point with a search for lower states in our DFT code (193 atoms): 60 s on one H200.", "RPBE single point with a search for lower states in our DFT code, 5 runs (192 to 194 atoms): 150 to 753 s each on 16 vCPUs (AMD EPYC, AMD EPYC 9755, Intel Xeon).", "r²SCAN+rVV10 single point with a search for lower states in our DFT code, 5 runs (192 to 194 atoms): 243 to 1,120 s each on 16 vCPUs (AMD EPYC, Intel Xeon).", "r²SCAN displacements of hydrogen in our DFT code, 3 runs (194 atoms): 475 to 1,921 s each on 16 vCPUs (AMD EPYC, Intel Xeon)."]}